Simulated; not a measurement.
{"series": "Exchange of hydroxide, oxide or water for L, with a charge of 0, to give Te(VI) with 1 × L, at a net charge of −1", "what_changes": "the ligand L", "about": "These values are gathered from the members' own records, and the series may have further members that aren't given here. A pair of members is compared in the methods that have both. The methods disagree on it if two put it in opposite orders, each by more than any stated margin, and it's otherwise too close to tell if one is within that margin. Signs are counted likewise. A percentage is null where the mean size is within the margin. Agreement between methods doesn't show that they're right.", "quantities": [{"quantity": "log₁₀ K of exchange, with 12 outer waters", "methods_and_checks": ["Single points in def2-TZVPD and SMD water, with any CCSD(T) in a local approximation (DLPNO) and near its basis limit, on B3LYP-D4's structures and vibrations of the lowest forms that a learned potential proposed, at 25 °C. Any CCSD(T) has ωB97M-V's outer waters. All methods share their arrangements, which scatter by about 6 kJ/mol a solute, so small differences between members may be chance. We found too few measured constants of this sort to check it. As a rough guide, this is the check of our binding constants. Against 553 binding constants that were measured, or follow from measured constants, ωB97M-V's values with 12 outer waters were 2.5 powers of ten off on average (50% of their mean size), with a mean error of +1.8."], "members": [{"member": "L-tartrate, as C₄H₆O₆", "note": "[TeO(OH)₅]⁻ + C₄H₆O₆ ⇌ [Te(C₄H₃O₆)(OH)₄]⁻ + 2 H₂O.", "ωB97M-V": 4.8, "PBE0-D3(BJ)": 7.3, "r²SCAN-D4": 5.2, "CCSD(T)": 5.4}, {"member": "acetate, as C₂H₄O₂", "note": "[TeO(OH)₅]⁻ + C₂H₄O₂ ⇌ [TeO(C₂H₃O₂)(OH)₄]⁻ + H₂O.", "ωB97M-V": -0.7, "PBE0-D3(BJ)": -1.0, "r²SCAN-D4": -0.9, "CCSD(T)": -0.3}, {"member": "catecholate, as C₆H₆O₂", "note": "[TeO(OH)₅]⁻ + C₆H₆O₂ ⇌ [TeO(C₆H₄O₂)(OH)₃]⁻ + 2 H₂O.", "ωB97M-V": 3.6, "PBE0-D3(BJ)": 5.0, "r²SCAN-D4": 4.0, "CCSD(T)": 5.1}, {"member": "citrate, as C₆H₈O₇", "note": "[TeO(OH)₅]⁻ + C₆H₈O₇ ⇌ [Te(C₆H₅O₇)(OH)₄]⁻ + 2 H₂O.", "ωB97M-V": 1.4, "PBE0-D3(BJ)": 3.9, "r²SCAN-D4": 1.6}, {"member": "fluoride, as HF", "note": "[TeO(OH)₅]⁻ + HF ⇌ [TeOF(OH)₄]⁻ + H₂O.", "ωB97M-V": 1.7, "PBE0-D3(BJ)": 2.0, "r²SCAN-D4": 0.7, "CCSD(T)": 1.3}, {"member": "glycinate, as C₂H₅NO₂", "note": "[TeO(OH)₅]⁻ + C₂H₅NO₂ ⇌ [TeO(C₂H₄NO₂)(OH)₄]⁻ + H₂O.", "ωB97M-V": -5.8, "PBE0-D3(BJ)": -4.8, "r²SCAN-D4": -6.4, "CCSD(T)": -5.3}, {"member": "malonate, as C₃H₄O₄", "note": "[TeO(OH)₅]⁻ + C₃H₄O₄ ⇌ [Te(C₃H₂O₄)(OH)₅]⁻ + H₂O.", "ωB97M-V": -0.7, "PBE0-D3(BJ)": 0.1, "r²SCAN-D4": -1.3, "CCSD(T)": -1.2}, {"member": "oxalate, as C₂H₂O₄", "note": "[TeO(OH)₅]⁻ + C₂H₂O₄ ⇌ [TeO(C₂O₄)(OH)₃]⁻ + 2 H₂O.", "ωB97M-V": 1.8, "PBE0-D3(BJ)": 3.7, "r²SCAN-D4": 1.9, "CCSD(T)": 2.6}, {"member": "peroxide, as H₂O₂", "note": "[TeO(OH)₅]⁻ + H₂O₂ ⇌ [TeO(HO₂)(OH)₄]⁻ + H₂O.", "ωB97M-V": -1.5, "PBE0-D3(BJ)": -0.1, "r²SCAN-D4": -0.3, "CCSD(T)": -1.4}, {"member": "phosphate, as H₃PO₄", "note": "[TeO(OH)₅]⁻ + H₃PO₄ ⇌ [Te(HPO₄)(OH)₅]⁻ + H₂O.", "ωB97M-V": 1.1, "PBE0-D3(BJ)": -0.3, "r²SCAN-D4": -2.1, "CCSD(T)": 1.1}, {"member": "silicate, as H₄SiO₄", "note": "[TeO(OH)₅]⁻ + H₄SiO₄ ⇌ [TeO(H₃SiO₄)(OH)₄]⁻ + H₂O.", "ωB97M-V": -2.5, "PBE0-D3(BJ)": -3.0, "r²SCAN-D4": -3.8, "CCSD(T)": -2.5}], "agreement": {"margin": 0.5, "all methods": {"on_each_member's_sign": {"agree": 7, "disagree": 1, "too_close_to_tell": 3}, "on_each_pair's_order": {"agree": 43, "disagree": 6, "too_close_to_tell": 6}}, "PBE0-D3(BJ) against ωB97M-V": {"on_each_member's_sign": {"agree": 8, "disagree": 0, "too_close_to_tell": 3}, "on_each_pair's_order": {"agree": 46, "disagree": 1, "too_close_to_tell": 8}, "mean_difference": 0.873, "mean_absolute_difference_as_percent_of_the_mean_size": 54.7, "mean_absolute_difference_in_changes_between_members_as_percent_of_their_mean_size": 43.4}, "r²SCAN-D4 against ωB97M-V": {"on_each_member's_sign": {"agree": 9, "disagree": 1, "too_close_to_tell": 1}, "on_each_pair's_order": {"agree": 45, "disagree": 5, "too_close_to_tell": 5}, "mean_difference": -0.418, "mean_absolute_difference_as_percent_of_the_mean_size": 35.9, "mean_absolute_difference_in_changes_between_members_as_percent_of_their_mean_size": 37.5}, "CCSD(T) against ωB97M-V": {"on_each_member's_sign": {"agree": 9, "disagree": 0, "too_close_to_tell": 1}, "on_each_pair's_order": {"agree": 40, "disagree": 0, "too_close_to_tell": 5}, "mean_difference": 0.3, "mean_absolute_difference_as_percent_of_the_mean_size": 19.8, "mean_absolute_difference_in_changes_between_members_as_percent_of_their_mean_size": 19.1}}}, {"quantity": "log₁₀ K of exchange, with no outer waters", "methods_and_checks": ["Single points in def2-TZVPD and SMD water, with any CCSD(T) in a local approximation (DLPNO) and near its basis limit, on B3LYP-D4's structures and vibrations of the lowest forms that a learned potential proposed, at 25 °C. Each species' form was chosen by ωB97M-V, allowing for outer waters, and so needn't be its lowest without them, or in another method. We found too few measured constants of this sort to check it. As a rough guide, this is the check of our binding constants. Against 553 binding constants that were measured, or follow from measured constants, ωB97M-V's values with no outer waters were 9.3 powers of ten off on average (185% of their mean size), with a mean error of +9.3."], "members": [{"member": "L-tartrate, as C₄H₆O₆", "note": "[TeO(OH)₅]⁻ + C₄H₆O₆ ⇌ [Te(C₄H₃O₆)(OH)₄]⁻ + 2 H₂O.", "ωB97M-V": 8.7, "PBE0-D3(BJ)": 10.4, "r²SCAN-D4": 10.3, "LC-ωPBE-D3(BJ)": 9.8, "CCSD(T)": 9.3}, {"member": "acetate, as C₂H₄O₂", "note": "[TeO(OH)₅]⁻ + C₂H₄O₂ ⇌ [TeO(C₂H₃O₂)(OH)₄]⁻ + H₂O.", "ωB97M-V": -1.0, "PBE0-D3(BJ)": -0.3, "r²SCAN-D4": 0.1, "LC-ωPBE-D3(BJ)": -1.1, "CCSD(T)": -0.5}, {"member": "catecholate, as C₆H₆O₂", "note": "[TeO(OH)₅]⁻ + C₆H₆O₂ ⇌ [TeO(C₆H₄O₂)(OH)₃]⁻ + 2 H₂O.", "ωB97M-V": 5.1, "PBE0-D3(BJ)": 5.5, "r²SCAN-D4": 5.8, "LC-ωPBE-D3(BJ)": 5.4, "CCSD(T)": 6.5}, {"member": "citrate, as C₆H₈O₇", "note": "[TeO(OH)₅]⁻ + C₆H₈O₇ ⇌ [Te(C₆H₅O₇)(OH)₄]⁻ + 2 H₂O.", "ωB97M-V": 5.9, "PBE0-D3(BJ)": 8.4, "r²SCAN-D4": 7.9, "LC-ωPBE-D3(BJ)": 7.8}, {"member": "fluoride, as HF", "note": "[TeO(OH)₅]⁻ + HF ⇌ [TeOF(OH)₄]⁻ + H₂O.", "ωB97M-V": 7.3, "PBE0-D3(BJ)": 7.0, "r²SCAN-D4": 7.8, "LC-ωPBE-D3(BJ)": 7.5, "CCSD(T)": 6.9}, {"member": "glycinate, as C₂H₅NO₂", "note": "[TeO(OH)₅]⁻ + C₂H₅NO₂ ⇌ [TeO(C₂H₄NO₂)(OH)₄]⁻ + H₂O.", "ωB97M-V": -3.2, "PBE0-D3(BJ)": -2.2, "r²SCAN-D4": -2.7, "LC-ωPBE-D3(BJ)": -3.0, "CCSD(T)": -2.6}, {"member": "malonate, as C₃H₄O₄", "note": "[TeO(OH)₅]⁻ + C₃H₄O₄ ⇌ [Te(C₃H₂O₄)(OH)₅]⁻ + H₂O.", "ωB97M-V": 2.0, "PBE0-D3(BJ)": 3.0, "r²SCAN-D4": 3.4, "LC-ωPBE-D3(BJ)": 2.2, "CCSD(T)": 1.5}, {"member": "oxalate, as C₂H₂O₄", "note": "[TeO(OH)₅]⁻ + C₂H₂O₄ ⇌ [TeO(C₂O₄)(OH)₃]⁻ + 2 H₂O.", "ωB97M-V": 6.1, "PBE0-D3(BJ)": 6.6, "r²SCAN-D4": 6.6, "LC-ωPBE-D3(BJ)": 6.4, "CCSD(T)": 7.0}, {"member": "peroxide, as H₂O₂", "note": "[TeO(OH)₅]⁻ + H₂O₂ ⇌ [TeO(HO₂)(OH)₄]⁻ + H₂O.", "ωB97M-V": -0.6, "PBE0-D3(BJ)": 0.0, "r²SCAN-D4": 1.1, "LC-ωPBE-D3(BJ)": -1.0, "CCSD(T)": -0.5}, {"member": "phosphate, as H₃PO₄", "note": "[TeO(OH)₅]⁻ + H₃PO₄ ⇌ [Te(HPO₄)(OH)₅]⁻ + H₂O.", "ωB97M-V": 8.3, "PBE0-D3(BJ)": 8.9, "r²SCAN-D4": 8.6, "LC-ωPBE-D3(BJ)": 9.1, "CCSD(T)": 8.3}, {"member": "silicate, as H₄SiO₄", "note": "[TeO(OH)₅]⁻ + H₄SiO₄ ⇌ [TeO(H₃SiO₄)(OH)₄]⁻ + H₂O.", "ωB97M-V": 2.7, "PBE0-D3(BJ)": 3.1, "r²SCAN-D4": 2.8, "LC-ωPBE-D3(BJ)": 3.3, "CCSD(T)": 2.7}], "agreement": {"margin": 0.5, "all methods": {"on_each_member's_sign": {"agree": 9, "disagree": 1, "too_close_to_tell": 1}, "on_each_pair's_order": {"agree": 46, "disagree": 2, "too_close_to_tell": 7}}, "PBE0-D3(BJ) against ωB97M-V": {"on_each_member's_sign": {"agree": 9, "disagree": 0, "too_close_to_tell": 2}, "on_each_pair's_order": {"agree": 48, "disagree": 1, "too_close_to_tell": 6}, "mean_difference": 0.827, "mean_absolute_difference_as_percent_of_the_mean_size": 19.1, "mean_absolute_difference_in_changes_between_members_as_percent_of_their_mean_size": 16.8}, "r²SCAN-D4 against ωB97M-V": {"on_each_member's_sign": {"agree": 9, "disagree": 1, "too_close_to_tell": 1}, "on_each_pair's_order": {"agree": 50, "disagree": 1, "too_close_to_tell": 4}, "mean_difference": 0.945, "mean_absolute_difference_as_percent_of_the_mean_size": 20.4, "mean_absolute_difference_in_changes_between_members_as_percent_of_their_mean_size": 15.8}, "LC-ωPBE-D3(BJ) against ωB97M-V": {"on_each_member's_sign": {"agree": 11, "disagree": 0}, "on_each_pair's_order": {"agree": 51, "disagree": 0, "too_close_to_tell": 4}, "mean_difference": 0.464, "mean_absolute_difference_as_percent_of_the_mean_size": 12.0, "mean_absolute_difference_in_changes_between_members_as_percent_of_their_mean_size": 14.4}, "CCSD(T) against ωB97M-V": {"on_each_member's_sign": {"agree": 8, "disagree": 0, "too_close_to_tell": 2}, "on_each_pair's_order": {"agree": 40, "disagree": 0, "too_close_to_tell": 5}, "mean_difference": 0.32, "mean_absolute_difference_as_percent_of_the_mean_size": 11.1, "mean_absolute_difference_in_changes_between_members_as_percent_of_their_mean_size": 13.9}}}, {"quantity": "the product's shortest bond from the centre to that ligand, in Å", "methods_and_checks": ["B3LYP-D4 in C-PCM water, with no outer waters. Each species' form was chosen by ωB97M-V, allowing for outer waters, and so needn't be its lowest without them, or in another method."], "members": [{"member": "L-tartrate, as C₄H₆O₆", "note": "In [Te(C₄H₃O₆)(OH)₄]⁻.", "B3LYP-D4": 2.009}, {"member": "acetate, as C₂H₄O₂", "note": "In [TeO(C₂H₃O₂)(OH)₄]⁻.", "B3LYP-D4": 2.148}, {"member": "catecholate, as C₆H₆O₂", "note": "In [TeO(C₆H₄O₂)(OH)₃]⁻.", "B3LYP-D4": 2.046}, {"member": "citrate, as C₆H₈O₇", "note": "In [Te(C₆H₅O₇)(OH)₄]⁻.", "B3LYP-D4": 1.972}, {"member": "fluoride, as HF", "note": "In [TeOF(OH)₄]⁻.", "B3LYP-D4": 2.004}, {"member": "glycinate, as C₂H₅NO₂", "note": "In [TeO(C₂H₄NO₂)(OH)₄]⁻.", "B3LYP-D4": 2.269}, {"member": "malonate, as C₃H₄O₄", "note": "In [Te(C₃H₂O₄)(OH)₅]⁻.", "B3LYP-D4": 2.078}, {"member": "oxalate, as C₂H₂O₄", "note": "In [TeO(C₂O₄)(OH)₃]⁻.", "B3LYP-D4": 2.099}, {"member": "peroxide, as H₂O₂", "note": "In [TeO(HO₂)(OH)₄]⁻.", "B3LYP-D4": 2.09}, {"member": "phosphate, as H₃PO₄", "note": "In [Te(HPO₄)(OH)₅]⁻.", "B3LYP-D4": 1.997}, {"member": "silicate, as H₄SiO₄", "note": "In [TeO(H₃SiO₄)(OH)₄]⁻.", "B3LYP-D4": 2.013}]}]}